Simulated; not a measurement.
{"formula": "Hf2ZrN4", "space_group": "Cmcm", "property": "relaxed structure and formation energy", "method": {"name": "r²SCAN", "program": "dft", "known_error": "On compounds other than oxides and halides in our tests, it missed measured formation enthalpies by 0.06 eV per atom and volumes by 1.6% on average. Its competing phases and elements may have used any of our builds. Put on one zero, their energies agreed within 0.13 meV per atom in nine of ten, but about one magnetic run in fifty ended in another state."}, "notes": ["A learned potential took the relaxation's first steps, and DFT finished it. No distortion of lower symmetry was looked for, except any that an order of spins or orbitals brings, so the crystal may be unstable against one.", "The values with spin–orbit coupling rest on a further run, with no atom moved. All the others leave it out.", "The hull is built from a list of measured and predicted phases of these elements, in the same method. Most of those were relaxed by a learned potential and then loosely by DFT, which in a few left the potential's cell as it was.", "In our tests the cohesive energies of 22 transition metals missed by 0.4 eV per atom on average, and a compound carries its elements' errors in proportion.", "A label such as N1 counts that element's sites, in the structure's order.", "The formation energy is relative to hcp Hf, ω-Zr (lower in r²SCAN than its usual form) and N₂ molecules.", "Our list of phases has no other structure of this formula, so none was compared."], "caution": "Some of these results are doubtful; see the notes after them.", "structure": {"cell": {"a": 3.105, "b": 10.362, "c": 10.425}, "sites": [["Hf", "8f", 0, 0.3684, 0.0726], ["Zr", "4c", 0, 0.1151, 0.25], ["N", "4a", 0, 0, 0], ["N", "4c", 0, 0.4726, 0.25], ["N", "8f", 0, 0.27, 0.6205]], "relaxed_in": "r²SCAN", "before_relaxation": {"source": "a calculated one from the Open Quantum Materials Database", "space_group": "Cmcm", "cell": {"a": 3.109, "b": 10.361, "c": 10.408}, "sites": [["Hf", "8f", 0, 0.3684, 0.0726], ["Zr", "4c", 0, 0.1157, 0.25], ["N", "4a", 0, 0, 0], ["N", "4c", 0, 0.4711, 0.25], ["N", "8f", 0, 0.2696, 0.6206]]}}, "values": {"formation_energy_eV_per_atom": -1.856, "energy_above_hull_meV_per_atom": 0, "cohesive_energy_eV_per_atom": 7.22, "band_gap_eV": 0.25, "gap_is_direct": false, "least_direct_gap_eV": 0.49, "density_g_per_cm3": 9.99, "volume_Å3_per_atom": 11.98, "magnetic_order": "none", "formation_energy_with_spin_orbit_eV_per_atom": -1.855, "band_gap_with_spin_orbit_eV": 0.25, "least_direct_gap_with_spin_orbit_eV": 0.49, "dimensions_of_bonding": 3, "is_polar": false, "nearest_neighbours_Å": {"Hf–N": 2.14, "Zr–N": 2.14}, "neighbours": {"Hf": "6 N at 2.14 to 2.26 Å, 6 Hf (5 at 3.10 to 3.27 and 1 at 3.70 Å) and 5 Zr (1 at 3.21, 2 at 3.52 and 2 at 3.71 Å) [HfN₆ octahedron, angles 85 to 98°]", "Zr": "8 N (2 at 2.14, 4 at 2.38 and 2 at 2.87 Å), 2 Zr at 3.10 Å and 10 Hf (2 at 3.21, 4 at 3.52 and 4 at 3.71 Å)", "N1": "4 Hf at 2.20 Å and 2 Zr at 2.87 Å", "N2": "2 Hf at 2.14 Å and 2 Zr at 2.14 Å", "N3": "3 Hf (2 at 2.17 and 1 at 2.26 Å) and 2 Zr at 2.38 Å"}, "lowest_mixture_of_other_formulas": [{"formula": "Hf3N4", "space_group": "Pnma", "share_of_atoms": 0.667, "formation_energy_eV_per_atom": -1.873, "structure_is_from": "the Materials Project"}, {"formula": "Zr3N4", "space_group": "Pnma", "share_of_atoms": 0.333, "formation_energy_eV_per_atom": -1.806, "structure_is_from": "the Materials Project"}], "energy_above_that_mixture_meV_per_atom": -5}, "notes_on_the_results": {"notes": ["With a gap as narrow as this crystal's, r²SCAN can put the wrong valley lowest, as it does in Ge.", "Through its 6 N, Hf shares edges with 5 Hf and 5 Zr, and corners with 3 Hf (Hf–N–Hf 119 to 180°) and 2 Zr. Through its 8 N, Zr shares faces with 2 Zr, edges with 10 Hf, and corners with 4 Hf and 2 Zr.", "The relaxed crystal is itself among the listed phases, one from Alexandria.", "No moments survive from a start with parallel spins.", "The band gap is indirect, from Γ to a point near k = (0, 0.67, 0). The least direct gap lies at a point near k = (0, 0.66, 0). Here k is in the reciprocal axes of the conventional cell.", "In r²SCAN, a gap as narrow as this crystal's is often half the real one, or less."]}, "run_times": {"relaxation_and_ground_state": ["The learned potential PET-MAD, first guess at the structure, which DFT may not use (14 atoms): 12 s on 4 vCPUs (AMD EPYC).", "r²SCAN single point, 6 runs (14 atoms): from 8 s (80 k-points, spin-polarised, light settings) to 16 s (320 k-points) on 4 vCPUs, summing to 69 s.", "r²SCAN relaxation (14 atoms, 180 k-points, 6 steps): 8 s on 16 vCPUs (AMD EPYC).", "r²SCAN single point with band energies, 2 runs (14 atoms, 180 k-points): 16 s (bands at 18 k-points) and 24 s (bands at 150 k-points) on 4 vCPUs (Intel Xeon).", "r²SCAN+SOC single point with band energies (14 atoms, 80 k-points, bands at 12 k-points): 35 s on 4 vCPUs (Intel Xeon 6975P-C).", "Together these used 13 vCPU-minutes."]}}